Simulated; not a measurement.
{"formula": "Ba3Au4Bi2", "space_group": "C2/m", "property": "plasma frequency and Fermi velocity", "method": {"name": "r²SCAN+rVV10", "program": "The DFT code and BoltzTraP2 26.3.1", "known_error": "In our tests on 28 metals, its plasma frequencies missed the measured ones by 13% in the median and were mostly too high, most of all in the magnets Fe and FeSn, at 1.7 and 2.6 times the measured."}, "notes": ["BoltzTraP2 interpolated the bands from 614 irreducible k-points. The sums over the Fermi surface are at 300 K, without spin–orbit coupling. The plasma frequency is Drude's, unscreened. All electrons are taken to have one mean free path λ, which isn't calculated. Correlations that make electrons heavier are left out."], "structure": {"cell": {"a": 12.393, "b": 4.828, "c": 9.655, "beta": 106.21}, "sites": [["Ba", "2a", 0, 0, 0], ["Ba", "4i", 0.3372, 0, 0.3286], ["Au", "4i", 0.0539, 0, 0.3948], ["Au", "4i", 0.275, 0, 0.9486], ["Bi", "4i", 0.387, 0, 0.7199]], "relaxed_in": "r²SCAN+rVV10", "starting_structure": "a calculated one from the Alexandria database"}, "values": {"plasma_frequency_eV": 2.85, "rms_fermi_velocity_1e5_m_per_s": 5.38, "resistivity_times_mean_free_path_1e-16_ohm_m2": 35.8, "lowest_plasma_frequency_eV": 0.7, "highest_plasma_frequency_eV": 3.78, "resistivity_times_mean_free_path_along_best_axis_1e-16_ohm_m2": 21.7, "resistivity_times_mean_free_path_along_worst_axis_1e-16_ohm_m2": 382}, "ground_state": {"method": "r²SCAN+rVV10", "program": "dft", "energy_above_hull_meV_per_atom": 44, "magnetic_order": "none"}, "notes_on_the_results": {"notes": ["The plasma frequency is 3.78 eV along b, 3.11 at 15° from [10−1] and 0.70 along [101], with a root mean square of 2.85. On their own k-mesh, these sums have 0.33 states per eV and atom at the Fermi level.", "The resistivity times λ is 21.7 × 10⁻¹⁶ Ω m² along b, 28.4 at 13° from [10−1] and 382 along [101], with a harmonic mean of 35.8."]}, "run_times": {"this_property": ["r²SCAN+rVV10 single point with band energies, 5 runs (9 atoms, 192 k-points): from 13 s (bands at 82 k-points) to 29 s (bands at 320 k-points) on 16 vCPUs (AMD EPYC), summing to 1.8 min.", "BoltzTraP2, band interpolation and Boltzmann transport, 3 runs (9 atoms, 3 bands): from 3 s (82 irreducible k-points) to 3 s (614 irreducible k-points) on 4 vCPUs (AMD EPYC), summing to 9 s.", "Together these used 29 vCPU-minutes."]}}